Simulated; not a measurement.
{"formula": "Li2SnO3", "space_group": "C2/c", "property": "refractive index and optical absorption", "method": {"name": "r²SCAN by independent particles, moved to HSE06's gap, without excitons, local fields, phonons or spin–orbit coupling", "program": "dft", "known_error": "In our tests on 54 crystals with direct gaps over 1.2 eV, it missed the refractive index measured below the gap by 3% on average, while Abbe numbers were about a quarter too high, and absorption near the edge was often only half the measured."}, "notes": ["The remaining notes are on the crystal's structure and ground state.", "The gap in r²SCAN is typically 20 to 30% too narrow, by our tests."], "values": {"refractive_index_at_long_wavelengths": 1.82, "electronic_permittivity": 3.3, "refractive_index_at_589_nm": 1.84, "refractive_index_at_589_nm_by_polarisation": {"perpendicular to the ab plane": 1.82, "along a": 1.85, "along b": 1.85}, "birefringence_at_long_wavelengths": 0.033, "birefringence_at_589_nm": 0.034, "abbe_number": 45, "onset_of_direct_absorption_at_1_per_μm_eV": 5.29, "onset_above_band_gap_eV": 0.19, "onset_of_direct_absorption_at_10_per_μm_eV": 5.78, "direct_absorption_at_589_nm_per_μm": 0, "efficiency_of_an_ideal_solar_cell_0.5_μm_thick_by_direct_absorption_percent": 0.0}, "structure": {"cell": {"a": 5.287, "b": 9.182, "c": 9.984, "beta": 100.33}, "sites": [["Li", "4c", 0.25, 0.25, 0], ["Li", "4e", 0, 0.5852, 0.25], ["Li", "8f", 0.2354, 0.4222, 0.4991], ["Sn", "4e", 0, 0.2497, 0.25], ["Sn", "4e", 0, 0.9172, 0.25], ["O", "8f", 0.1108, 0.0832, 0.1331], ["O", "8f", 0.1346, 0.4076, 0.1305], ["O", "8f", 0.1362, 0.2404, 0.6331]], "relaxed_in": "r²SCAN", "starting_structure": "a calculated one from the Materials Project"}, "ground_state": {"method": "r²SCAN", "program": "dft", "energy_above_hull_meV_per_atom": 0, "magnetic_order": "none"}, "notes_on_the_results": {"notes": ["Every transition is moved up by 0.98 eV, which makes the least direct gap 5.23 eV, as in HSE06. The band gap in HSE06 is 5.10 eV, and without phonons nothing is absorbed between the two.", "The transition across r²SCAN's least direct gap, at Γ, is weak: its Kane energy 2|p|²/m is 0.47 eV, as a mean over polarisations. That is summed over the 2 transitions within about 0.03 eV of the lowest. The first transition at that point whose mean Kane energy is 1 eV or more lies 0.03 eV higher.", "Some polarisation reaches 1 per μm at 5.25 eV, and at 5.46 eV all of them do, a spread of 0.21 eV. The first polarisation lies nearly perpendicular to the ab plane and the last along a, 88° apart.", "Up to 12 eV, the mean ε₂, smoothed, has peaks of 2.1 at 7.2 eV and 4.8 at 10.3 eV.", "The onsets share the error of HSE06's gap. In our tests on crystals other than halides to which it gave 4 to 6 eV, HSE06 missed 14 measured band gaps by 0.4 eV on average, nearly always too narrow, and 28 edges of absorption by as much, either way."]}, "run_times": {"this_property": ["HSE06 single point with band energies (24 atoms, 24 k-points, bands at 4 k-points): 23 s on 16 vCPUs (AMD EPYC).", "r²SCAN single point with independent-particle optics, 2 runs (24 atoms, 75 k-points): 26 s (1 k-point for the optics, 37 empty bands) and 8.4 min (59 empty bands) on 4 vCPUs (AMD EPYC).", "Together these used 42 vCPU-minutes."]}}